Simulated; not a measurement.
{"formula": "Mn3Ir", "space_group": "P4/mmm", "property": "Mössbauer parameters", "of": {"nucleus": "193Ir"}, "method": {"name": "r²SCAN", "program": "dft", "known_error": "These runs use the DFT code's usual PAW data, as the ground state did."}, "notes": ["The hyperfine field rests on the calculated magnetic order, leaves out its orbital and dipolar parts, which can be as large, and isn't given as a value. It has hardly been tested at this nucleus, and may be several times off.", "Spin–orbit coupling is left out, which can move the gradients at and beside Ir. In our tests it moved some heavy elements' by next to nothing, and Bi's in Bi₂Se₃ by over half.", "The gradients are those of the magnetic state, whose order, uneven filling of the orbitals or slight distortion can give a site a gradient or an asymmetry that the structure's symmetry forbids.", "The remaining notes are on the crystal's structure and ground state.", "r²SCAN can give a metal moments that are too large, or that the real one lacks, and can choose the wrong order.", "r²SCAN's large moments on Mn made several metals' volumes over 5% too large in our tests."], "caution": "The crystal's structure or ground state is in some doubt; see the notes after the results.", "values": {"sites": {"Ir": {"isomer_shift_mm_per_s": 0.21, "quadrupole_splitting_mm_per_s": 0.13, "Vzz_1e21_V_per_m2": 0.82, "asymmetry": 0, "Vzz_axis": "along c (towards a neighbouring Mn)", "contact_hyperfine_field_T": null}}}, "structure": {"cell": {"a": 3.131, "c": 5.803}, "sites": [["Mn", "1a", 0, 0, 0], ["Mn", "2h", 0.5, 0.5, 0.2483], ["Ir", "1b", 0, 0, 0.5]], "relaxed_in": "r²SCAN", "starting_structure": "a calculated one from the Alexandria database"}, "ground_state": {"method": "r²SCAN", "program": "dft", "energy_above_hull_meV_per_atom": 94, "magnetic_order": "ferrimagnetic", "kind_of_order_is_decided_in_this_method": false}, "notes_on_the_results": {"notes": ["The parameters are for atoms at rest. Velocities are for the γ ray of 73 keV. The splitting has the sign of eQVzz, for the ground level's tabulated quadrupole moment Q of +751 mb (Stone, IAEA, INDC(NDS)-0833, 2021).", "At Ir the calculation gives a contact hyperfine field of −144.1 T, counted as positive along the crystal's net spin moment.", "By Löwdin's projections in the DFT code, Ir's d orbitals hold 8.24 electrons, and dxy + dx²−y² − (dxz + dyz)/2 − dz² is −0.02, with z along the axis of Vzz. These counts move charge from anions to cations, so they compare only between sites with like neighbours, and to about 0.03 electron. A positive imbalance makes Vzz more positive, but uneven p orbitals, which aren't counted, often outweigh it.", "The isomer shift is against Ir metal, from the density at the nucleus by a straight line that is fitted to the measured shifts of 7 sites. So few sites make the known error itself unsure, and five of them are complex ions, which we calculated in salts of our own choice.", "The remaining notes are on the crystal's structure and ground state.", "The crystal's relaxation moved far from the starting structure.", "The crystal's relaxation began in space group Pmmm with 4 atoms in the primitive cell, and ended within 0.03 Å of the higher symmetry of space group P4/mmm.", "The crystal lies 94 meV per atom above another structure of this formula, one built by analogy with a form of Re₃Ir, in space group Pm-3m.", "The magnetic order is undecided, since the lowest states are too close to rank with confidence."]}, "run_times": {"this_property": ["r²SCAN single point with electric field gradients (4 atoms, 17,500 k-points, spin-polarised): 83 s on 16 vCPUs (Intel Xeon).", "r²SCAN single point with electric field gradients on a coarser k-mesh as a check (4 atoms, 6,760 k-points, spin-polarised): 81 s on 4 vCPUs (Intel Xeon).", "r²SCAN single point (4 atoms, 3,600 k-points, spin-polarised): 73 s on 4 vCPUs (AMD EPYC).", "Together these used 32 vCPU-minutes."]}}